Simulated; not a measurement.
{"series": "Ta adatoms at steps of Al", "what_changes": "the step", "about": "These values are gathered from the members' own records, and the series may have further members that aren't given here. A pair of members is compared in the methods that have both. The methods disagree on it if two put it in opposite orders, each by more than any stated margin, and it's otherwise too close to tell if one is within that margin. Signs are counted likewise. A percentage is null where the mean size is within the margin. Agreement between methods doesn't show that they're right.", "quantities": [{"quantity": "energy at the step's foot, from the terrace, in eV", "methods_and_checks": ["Plane-wave PAW in the DFT code. Sites and paths were searched on a learned potential that was corrected to each member's first method, and were converged in every semilocal one, while any hybrid's values are single points. The steps lie only four to six rows apart, and wider terraces weren't tried. That, the slab's thinness and its k-mesh can each move a small value by a large part of itself. It is negative where the step's foot binds the adatom more strongly than the terrace does. It wasn't checked against measurements."], "members": [{"member": "a B step (with a triangular microfacet) of Al(111)", "note": "Its own record lists a doubt, and the adatom is only metastable on the surface.", "r²SCAN+rVV10": -1.712, "PBEsol": -1.669, "RPBE": -1.547}, {"member": "an A step (with a square microfacet) of Al(111)", "note": "Its own record lists a doubt, and the adatom is only metastable on the surface.", "r²SCAN+rVV10": -1.663, "PBEsol": -1.567, "RPBE": -1.465}], "agreement": {"margin": 0.02, "all methods": {"on_each_member's_sign": {"agree": 2, "disagree": 0}, "on_each_pair's_order": {"agree": 1, "disagree": 0}}, "PBEsol against r²SCAN+rVV10": {"on_each_member's_sign": {"agree": 2, "disagree": 0}, "on_each_pair's_order": {"agree": 1, "disagree": 0}, "mean_difference": 0.0695, "mean_absolute_difference_as_percent_of_the_mean_size": 4.1, "mean_absolute_difference_in_changes_between_members_as_percent_of_their_mean_size": 108.2}, "RPBE against r²SCAN+rVV10": {"on_each_member's_sign": {"agree": 2, "disagree": 0}, "on_each_pair's_order": {"agree": 1, "disagree": 0}, "mean_difference": 0.181, "mean_absolute_difference_as_percent_of_the_mean_size": 10.8, "mean_absolute_difference_in_changes_between_members_as_percent_of_their_mean_size": 67.3}}}, {"quantity": "adsorption energy at the step's foot, in eV", "methods_and_checks": ["Plane-wave PAW in the DFT code. Sites and paths were searched on a learned potential that was corrected to each member's first method, and were converged in every semilocal one, while any hybrid's values are single points. The steps lie only four to six rows apart, and wider terraces weren't tried. That, the slab's thinness and its k-mesh can each move a small value by a large part of itself. An adsorption energy is from the clean slab and the free atom, and is negative where the atom binds. Against 26 measured adsorption energies of metal atoms, nearly all on metals, r²SCAN+rVV10's median error is 26% (0.53 eV; always guessing the measured median gives 15%), and it binds too strongly in 21. That misses our mark of 10%."], "members": [{"member": "a B step (with a triangular microfacet) of Al(111)", "note": "Its own record lists a doubt, and the adatom is only metastable on the surface.", "r²SCAN+rVV10": -6.041, "PBEsol": -6.811, "RPBE": -5.554}, {"member": "a close-packed step of Al(100)", "note": "Its own record lists a doubt, and the adatom is only metastable on the surface.", "r²SCAN+rVV10": -5.695, "PBEsol": -6.399, "RPBE": -5.178}, {"member": "an A step (with a square microfacet) of Al(111)", "note": "Its own record lists a doubt, and the adatom is only metastable on the surface.", "r²SCAN+rVV10": -6.014, "PBEsol": -6.702, "RPBE": -5.481}], "agreement": {"margin": 0.02, "all methods": {"on_each_member's_sign": {"agree": 3, "disagree": 0}, "on_each_pair's_order": {"agree": 3, "disagree": 0}}, "PBEsol against r²SCAN+rVV10": {"on_each_member's_sign": {"agree": 3, "disagree": 0}, "on_each_pair's_order": {"agree": 3, "disagree": 0}, "mean_difference": -0.721, "mean_absolute_difference_as_percent_of_the_mean_size": 12.2, "mean_absolute_difference_in_changes_between_members_as_percent_of_their_mean_size": 23.7}, "RPBE against r²SCAN+rVV10": {"on_each_member's_sign": {"agree": 3, "disagree": 0}, "on_each_pair's_order": {"agree": 3, "disagree": 0}, "mean_difference": 0.512, "mean_absolute_difference_as_percent_of_the_mean_size": 8.7, "mean_absolute_difference_in_changes_between_members_as_percent_of_their_mean_size": 13.3}}}]}